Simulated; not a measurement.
{"formula": "MnNi5", "space_group": "Cm", "property": "relaxed structure and formation energy", "method": {"name": "r²SCAN", "program": "dft", "known_error": "On magnetic metals in our tests, it missed measured formation enthalpies by 0.08 eV per atom and volumes by 2% on average. Its competing phases and elements may have used any of our builds. Put on one zero, their energies agreed within 0.13 meV per atom in nine of ten, but about one magnetic run in fifty ended in another state."}, "notes": ["A learned potential took the relaxation's first steps, and DFT finished it. No distortion of lower symmetry was looked for, except any that an order of spins or orbitals brings, so the crystal may be unstable against one.", "The hull is built from a list of measured and predicted phases of these elements, in the same method. Most of those were relaxed by a learned potential and then loosely by DFT, which in a few left the potential's cell as it was.", "In our tests the cohesive energies of 22 transition metals missed by 0.4 eV per atom on average, and a compound carries its elements' errors in proportion.", "The states at the Fermi level are averaged over about 0.1 eV.", "A label such as Ni1 counts that element's sites, in the structure's order.", "The formation energy is relative to antiferromagnetic δ-Mn (lower in r²SCAN than its usual form) and ferromagnetic fcc Ni.", "r²SCAN can give a metal moments that are too large, or that the real one lacks, and can choose the wrong order."], "structure": {"cell": {"a": 9.169, "b": 2.548, "c": 5.903, "beta": 105.94}, "sites": [["Mn", "2a", 0, 0, 0], ["Ni", "2a", 0.0491, 0, 0.6], ["Ni", "2a", 0.3301, 0, 0.663], ["Ni", "2a", 0.3812, 0, 0.274], ["Ni", "2a", 0.6631, 0, 0.3352], ["Ni", "2a", 0.7209, 0, 0.9385]], "relaxed_in": "r²SCAN", "before_relaxation": {"source": "a calculated one from the Alexandria database", "space_group": "Cm", "cell": {"a": 9.28, "b": 2.532, "c": 5.948, "beta": 105.68}, "sites": [["Mn", "2a", 0, 0, 0], ["Ni", "2a", 0.0535, 0, 0.606], ["Ni", "2a", 0.3333, 0, 0.6675], ["Ni", "2a", 0.3866, 0, 0.2776], ["Ni", "2a", 0.6656, 0, 0.3327], ["Ni", "2a", 0.7219, 0, 0.9424]]}}, "values": {"formation_energy_eV_per_atom": -0.05, "energy_above_hull_meV_per_atom": 86, "cohesive_energy_eV_per_atom": 4.47, "band_gap_eV": 0.0, "states_at_fermi_level_per_eV_per_atom": 0.94, "unenhanced_sommerfeld_coefficient_mJ_per_K2_per_mol_of_atoms": 2.23, "density_g_per_cm3": 8.73, "volume_Å3_per_atom": 11.05, "magnetic_order": "ferromagnetic", "kind_of_order_is_decided_in_this_method": true, "net_moment_μB_per_formula_unit": 7.26, "dimensions_of_bonding": 3, "is_polar": true, "nearest_neighbours_Å": {"Ni–Ni": 2.46, "Mn–Ni": 2.48}, "neighbours": {"Mn": "10 Ni at 2.48 to 2.53 Å and 2 Mn at 2.55 Å [anticuboctahedron]", "Ni1": "11 Ni at 2.46 to 2.55 Å and 1 Mn at 2.52 Å [anticuboctahedron]", "Ni2": "10 Ni at 2.47 to 2.55 Å and 2 Mn at 2.51 Å [anticuboctahedron]", "Ni3": "10 Ni at 2.46 to 2.55 Å and 2 Mn at 2.53 Å [anticuboctahedron]", "Ni4": "10 Ni at 2.46 to 2.55 Å and 2 Mn at 2.48 Å [anticuboctahedron]", "Ni5": "9 Ni at 2.47 to 2.55 Å and 3 Mn (1 at 2.48 and 2 at 2.50 Å) [anticuboctahedron]"}, "lowest_mixture_of_other_formulas": [{"formula": "MnNi3", "space_group": "Pm-3m", "share_of_atoms": 0.667, "formation_energy_eV_per_atom": -0.203, "structure_is_from": "the Materials Project"}, {"formula": "Ni", "share_of_atoms": 0.333}], "energy_above_that_mixture_meV_per_atom": 86}, "notes_on_the_results": {"notes": ["Another structure of this formula, one from Alexandria in space group Cmmm, lies 79 meV per atom below the crystal. That structure has a formation energy of −0.129 eV per atom and 10.9 Å³ per atom, and is listed with 6 atoms in its primitive cell. On its own mesh of k-points, that structure's gap is zero in r²SCAN."]}, "run_times": {"relaxation_and_ground_state": ["The learned potential PET-OMat, first guess at the structure, which DFT may not use (6 atoms): 8 s on 4 vCPUs (AMD EPYC).", "r²SCAN single point, 3 runs (6 atoms, spin-polarised): from 15 s (144 k-points) to 81 s (768 k-points, light settings) on 4 vCPUs (AMD EPYC), summing to 2.2 min.", "r²SCAN single point, 11 runs (spin-polarised): from 13 s (6 atoms, 810 k-points, light settings) to 4.5 min (24 atoms, 240 k-points, light settings) on 16 vCPUs (AMD EPYC), summing to 9.8 min.", "r²SCAN relaxation, 3 runs (spin-polarised): from 23 s (6 atoms, 648 k-points, 6 steps) to 77 s (12 atoms, 320 k-points, 8 steps) on 16 vCPUs (AMD EPYC), summing to 2.5 min.", "r²SCAN single point, 2 runs (12 atoms, spin-polarised, light settings): 1.8 min (400 k-points) and 2.0 min (384 k-points) on 16 vCPUs (AMD EPYC).", "r²SCAN single point with band energies, 2 runs (6 atoms, 1,536 k-points, spin-polarised): 43 s (bands at 437 k-points) and 43 s (bands at 436 k-points) on 16 vCPUs (AMD EPYC).", "Together these used 4.8 vCPU-hours."]}}